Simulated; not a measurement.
{"formula": "KLiZnCl4", "space_group": "P2_1/m", "property": "relaxed structure and formation energy", "method": {"name": "r²SCAN+rVV10", "program": "dft"}, "notes": ["A learned potential took the relaxation's first steps, and DFT finished it. No distortion of lower symmetry was looked for, except any that an order of spins or orbitals brings, so the crystal may be unstable against one.", "The hull is built from a list of measured and predicted phases of these elements, in the same method. Most of those were relaxed by a learned potential and then loosely by DFT, which in a few left the potential's cell as it was.", "A label such as Cl1 counts that element's sites, in the structure's order.", "The formation energy is relative to bcc K, bcc Li, hcp Zn and Cl₂ molecules.", "Our list of phases has no other structure of this formula, so none was compared.", "The gap of a halide in r²SCAN+rVV10 is typically 25 to 35% too narrow, by our tests."], "structure": {"cell": {"a": 6.048, "b": 6.844, "c": 8.392, "beta": 105.13}, "sites": [["K", "2e", 0.2296, 0.25, 0.0579], ["Li", "2e", 0.1401, 0.25, 0.4995], ["Zn", "2e", 0.7621, 0.25, 0.6787], ["Cl", "2e", 0.5016, 0.25, 0.4371], ["Cl", "2e", 0.6522, 0.25, 0.9126], ["Cl", "4f", 0.0321, 0.0051, 0.708]], "relaxed_in": "r²SCAN+rVV10", "before_relaxation": {"source": "a calculated one from the Alexandria database", "space_group": "P2_1/m", "cell": {"a": 6.316, "b": 7.092, "c": 8.559, "beta": 103.97}, "sites": [["K", "2e", 0.2331, 0.25, 0.0563], ["Li", "2e", 0.1332, 0.25, 0.4986], ["Zn", "2e", 0.753, 0.25, 0.6821], ["Cl", "2e", 0.4937, 0.25, 0.4512], ["Cl", "2e", 0.6577, 0.25, 0.9202], ["Cl", "4f", 0.0126, 0.0096, 0.7035]]}}, "values": {"formation_energy_eV_per_atom": -1.864, "energy_above_hull_meV_per_atom": 35, "cohesive_energy_eV_per_atom": 3.22, "band_gap_eV": 5.09, "gap_is_direct": true, "least_direct_gap_eV": 5.09, "density_g_per_cm3": 2.51, "volume_Å3_per_atom": 23.95, "magnetic_order": "none", "dimensions_of_bonding": 3, "is_polar": false, "nearest_neighbours_Å": {"Zn–Cl": 2.22, "Li–Cl": 2.38, "K–Cl": 3.11}, "neighbours": {"K": "9 Cl at 3.11 to 3.49 Å", "Li": "5 Cl (1 at 2.38, 2 at 2.49 and 2 at 2.63 Å) [distorted LiCl₅ square pyramid]", "Zn": "4 Cl (1 at 2.22, 1 at 2.23 and 2 at 2.31 Å) [ZnCl₄ tetrahedron, angles 93 to 120°]", "Cl1": "1 Zn at 2.22 Å, 1 Li at 2.38 Å and 1 K at 3.18 Å", "Cl2": "1 Zn at 2.23 Å and 4 K (1 at 3.11, 1 at 3.39 and 2 at 3.49 Å)", "Cl3": "1 Zn at 2.31 Å, 2 Li at 2.49 and 2.63 Å and 2 K at 3.32 Å"}, "shortest_distances_of_other_pairs_Å": {"Li–Zn": 3.05, "K–Zn": 3.66, "Li–Li": 3.82, "K–Li": 3.88}, "lowest_mixture_of_other_formulas": [{"formula": "K2ZnCl4", "space_group": "Pna2_1", "share_of_atoms": 0.5, "formation_energy_eV_per_atom": -1.967}, {"formula": "Li2ZnCl4", "space_group": "Fd-3m", "share_of_atoms": 0.5, "formation_energy_eV_per_atom": -1.831, "structure_is_from": "the Materials Project"}], "energy_above_that_mixture_meV_per_atom": 35}, "notes_on_the_results": {"notes": ["Through its 5 Cl, Li shares edges with 2 Li and 1 Zn, and corners with 3 Zn. Through its 4 Cl, Zn shares an edge with 1 Li, and corners with 3 Li. That count leaves out K.", "No moments survive from a start with parallel spins.", "The band gap is direct, at Γ."], "on_the_method": {"known_error": "On compounds with a large volume per atom in our tests, it missed measured formation enthalpies by 0.06 eV per atom and volumes by 1.7% on average. Its competing phases and elements may have used any of our builds. Put on one zero, their energies agreed within 0.13 meV per atom in nine of ten, but about one magnetic run in fifty ended in another state."}}, "run_times": {"relaxation_and_ground_state": ["The learned potential PET-MAD, first guess at the structure, which DFT may not use (14 atoms): 15 s on 4 vCPUs (AMD EPYC).", "r²SCAN+rVV10 single point (14 atoms, 30 k-points, spin-polarised): 20 s on 4 vCPUs (Intel Xeon).", "r²SCAN+rVV10 single point (14 atoms, 120 k-points): 12 s on 16 vCPUs (Intel Xeon).", "r²SCAN+rVV10 relaxation (14 atoms, 30 k-points, 6 steps): 9 s on 16 vCPUs (Intel Xeon).", "r²SCAN+rVV10 single point with band energies (14 atoms, 30 k-points, bands at 86 k-points): 6 s on 16 vCPUs (Intel Xeon).", "r²SCAN+rVV10 single point with band energies (14 atoms, 30 k-points, bands at 5 k-points): 11 s on 4 vCPUs (Intel Xeon).", "Together these used 10 vCPU-minutes."]}}